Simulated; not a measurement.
{"formula": "AgMgVO4", "space_group": "I-4", "property": "elastic stiffness", "method": {"name": "r²SCAN, from the stresses under strains of about 1% with the atoms relaxed, at 0 K", "program": "dft", "known_error": "In our tests of r²SCAN on semiconductors and insulators without moments, the bulk modulus was typically 6% from the measured one (167 crystals), and the shear modulus 4%, mostly too high (57)."}, "notes": ["The constants are the independent ones, in Voigt's notation, with x along a and y in the plane of a and b.", "The first three moduli are a polycrystal's, as Hill's means of Reuss's and Voigt's bounds, and they give the sound speeds and the Debye temperature. The hydrostatic bulk modulus is a single crystal's, in the limit of zero pressure. The minimum conductivity is Cahill's estimate of what vibrations alone would carry in the same solid fully disordered, at high temperature, and isn't the crystal's.", "An elastically stable crystal can still have unstable vibrations.", "The remaining notes are on the crystal's structure and ground state.", "r²SCAN puts Cu's and Ag's filled d levels too high, so such a compound's gap is typically 0.8 to 1.5 eV too narrow, and can close."], "caution": "The crystal's structure or ground state is in some doubt; see the notes after the results.", "structure": {"cell": {"a": 5.138, "c": 8.189}, "sites": [["Ag", "2a", 0, 0, 0], ["Mg", "2b", 0, 0, 0.5], ["V", "2c", 0, 0.5, 0.25], ["O", "8g", 0.157, 0.2772, 0.3706]], "relaxed_in": "r²SCAN", "starting_structure": "a calculated one from the Alexandria database"}, "values": {"bulk_modulus_GPa": 60.7, "shear_modulus_GPa": 15.5, "young_modulus_GPa": 42.8, "poisson_ratio": 0.38, "elastically_stable": true, "elastic_constants_GPa": {"C11": 78.0, "C12": 45.2, "C13": 55.6, "C33": 79.9, "C44": 17.5, "C66": 17.8, "C16": 0.9}, "density_g_per_cm3": 3.8, "hydrostatic_bulk_modulus_GPa": 60.4, "bulk_modulus_bounds_GPa": [60.4, 61.0], "shear_modulus_bounds_GPa": [15.1, 15.9], "universal_anisotropy_index": 0.27, "bulk_over_shear_modulus": 3.92, "young_moduli_along_x_y_z_GPa": [38.2, 38.2, 29.7], "linear_compressibilities_along_x_y_z_per_TPa": [6.64, 6.64, 3.28], "longitudinal_sound_speed_km_per_s": 4.63, "transverse_sound_speed_km_per_s": 2.02, "mean_sound_speed_km_per_s": 2.28, "debye_temperature_K": 272, "minimum_lattice_thermal_conductivity_W_per_m_K": 0.78}, "ground_state": {"method": "r²SCAN", "program": "dft", "energy_above_hull_meV_per_atom": 62, "magnetic_order": "none"}, "notes_on_the_results": {"notes": ["The remaining notes are on the crystal's structure and ground state.", "Another structure of this formula, one from the Materials Project in space group Pnma, lies 51 meV per atom below the crystal."]}, "run_times": {"this_property": ["r²SCAN relaxation in a fixed cell for the elastic constants, 4 runs (7 atoms, 6×6×6 k-mesh): from 11 s (5 steps) to 15 s (4 steps) on 16 vCPUs (AMD EPYC), summing to 51 s.", "r²SCAN relaxation in a fixed cell for the elastic constants (7 atoms, 6×6×6 k-mesh, 3 steps): 10 s on 4 vCPUs (AMD EPYC).", "Together these used 14 vCPU-minutes."]}}